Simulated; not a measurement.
{"formula": "Li2MoF6", "space_group": "P4_2/mnm", "property": "magnetic ordering temperature, exchange couplings and magnons", "method": {"name": "r²SCAN+U (U = 2.7 eV on Mo) fit to collinear orders' energies, with a classical Monte Carlo", "program": "The DFT code and UppASD 6.0.2", "known_error": "On oxides and fluorides with a U it was mostly too low, and came within a quarter of the measured ordering temperature for 7 of 9 in our first test but only 1 of 11 in a second, where it gave 0.1 to 2 times the measured one, and it was far too high for a ferromagnetic iodide."}, "notes": ["These values belong to the calculated collinear order, which may well not be the real one, and another order would have others.", "The couplings are from the energies of collinear orders, with the relaxed crystal held. 13 runs were made, in cells of up to 36 atoms. The k-meshes have 24 to 75 points.", "The model leaves out anisotropy, which can hold a collinear order against a small gain.", "The Curie–Weiss temperature is much rougher than an ordering temperature, and can have the wrong sign where couplings compete.", "A coupling's neighbours are the number of such pairs that an atom of its first site has, on average.", "With the same couplings, quantum spins S would have mean-field and Curie–Weiss temperatures (S + 1)/S times as large as these classical ones.", "With a U the couplings and magnons may still be too strong. Classical spins order too low, which can hide that in the temperature.", "The remaining notes are on the crystal's structure and ground state.", "The gap in r²SCAN+U may be too narrow, but a U on Mo or W can also open a gap in a crystal that is really a metal.", "r²SCAN+U can choose the wrong magnetic order, or give one to a crystal that really has none."], "caution": "The crystal's structure or ground state is in some doubt; see the notes after the results.", "structure": {"cell": {"a": 4.644, "c": 9.221}, "sites": [["Li", "4e", 0, 0, 0.3356], ["Mo", "2a", 0, 0, 0], ["F", "4f", 0.2971, 0.2971, 0], ["F", "8j", 0.3051, 0.3051, 0.3367]], "relaxed_in": "r²SCAN+U (U = 2.7 eV on Mo)", "starting_structure": "a measured one from the Crystallography Open Database"}, "values": {"curie_temperature_K": null, "mean_field_temperature_K": null, "curie_weiss_temperature_K": 0.68, "model_keeps_the_order": false, "magnon_bandwidth_meV": null, "mean_spins_with_what_they_induce_μB": {"Mo": 2.0}, "chief_couplings": [{"pair": "Mo–Mo", "distance_Å": 4.64, "neighbours": 4, "J_meV": 0.08}, {"pair": "Mo–Mo", "distance_Å": 5.66, "neighbours": 8, "J_meV": -0.01}, {"pair": "Mo–Mo", "distance_Å": 6.57, "neighbours": 2, "J_meV": -0.03}]}, "ground_state": {"method": "r²SCAN+U", "program": "dft", "energy_above_hull_meV_per_atom": 0, "magnetic_order": "ferromagnetic", "kind_of_order_is_decided_in_this_method": false}, "notes_on_the_results": {"notes": ["They are fitted to E = −Σ J e·e over pairs of unit vectors, so a positive J favours parallel spins. There are 4 couplings, out to 9.2 Å, which take in those of longer bonds. Of the couplings, 1 is too small to tell from none, and taken as none. The fit has no separate term for 2 bonds within that reach. The fit misses the energies by 0.00 meV per spin, where those energies span 0.35 meV per spin. One of the orders lies 0.07 meV per spin below the calculated order.", "All of one atom's couplings add up to: Mo +0.18 meV.", "Cooled in UppASD, the model ends in another collinear order, 0.07 meV per spin below this order. That gain is 45.7% of the cooled state's energy. In that state the Mo–Mo pairs at 5.66 Å that are parallel in this order have a mean cosine of −1.00.", "In a classical Monte Carlo (UppASD) the cooled state orders at 0.82 K, against 1.2 K in mean field. Since that state isn't the collinear order that was calculated, neither of its temperatures is given as a value.", "The remaining notes are on the crystal's structure and ground state.", "The magnetic order is undecided, since the lowest states are too close to rank with confidence.", "The gap depends on the order: in r²SCAN+U and on the same k-points, another state, with opposed spins and no net moment, has a gap that is 0.08 eV wider."]}, "run_times": {"this_property": ["r²SCAN+U single point, 3 runs (36 atoms, spin-polarised): from 10 s (36 k-points) to 15 s (24 k-points) on 16 vCPUs (AMD EPYC), summing to 36 s.", "r²SCAN+U single point, 10 runs (spin-polarised): from 11 s (18 atoms, 75 k-points) to 30 s (36 atoms, 24 k-points) on 4 vCPUs (AMD EPYC), summing to 3.7 min.", "UppASD, classical Heisenberg Monte Carlo temperature scan with the model's ground state (2 spins and 14 couplings per cell, supercells of some thousands of spins): 20 s on 16 vCPUs (Intel Xeon).", "Together these used 30 vCPU-minutes."]}}